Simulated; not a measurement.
{"formula": "KTl2NpBr8", "space_group": "C2/m", "property": "relaxed structure and formation energy", "method": {"name": "r²SCAN+rVV10", "program": "dft", "known_error": "On compounds of Pa to Cm in our tests, with or without rVV10, it missed over 50 measured formation enthalpies by 0.07 to 0.08 eV per atom and 147 volumes by 2.2% on average."}, "notes": ["The values with spin–orbit coupling rest on a further run, with no atom moved and the spins started along c. All the others leave it out. With Pa to Cm we haven't tested the coupling's effect on the formation energy against measurement, and it can differ much between functionals and between programs.", "The hull is built from a list of measured and predicted phases of these elements, in the same method. Most of those were relaxed by a learned potential and then loosely by DFT, which in a few left the potential's cell as it was.", "In our tests the cohesive energies of Th to Cm missed by up to 1 eV per atom.", "Without spin–orbit coupling, which lowers free atoms of Tl, Pb, Bi and Po, the cohesive energy is too high.", "A label such as Tl1 counts that element's sites, in the structure's order.", "The formation energy is relative to bcc K, hcp Tl, α-Np and solid Br₂.", "Our list of phases has no other structure of this formula, so none was compared.", "A partly filled 5f shell has several states in r²SCAN, and a calculation can end in one that is up to 0.1 eV per atom above the lowest, with another gap and another ranking of the magnetic orders. An order of the 5f electrons can distort a crystal far more here than it really does: in our tests it strained a cubic one by 3.5%.", "The moments on neptunium are the spins alone, without the orbital moment, which opposes the spin and is usually as large or larger. The real moments on neptunium, and their order, may be quite different, or they may vanish.", "Neptunium has no stable isotope, so this crystal is radioactive.", "Its two gaps alone don't show whether spin–orbit coupling has inverted the bands.", "r²SCAN+rVV10 can choose the wrong magnetic order, or give one to a crystal that really has none."], "caution": "Some of these results are doubtful; see the notes after them.", "structure": {"cell": {"a": 13.711, "b": 18.485, "c": 9.689, "beta": 133.45}, "sites": [["K", "4g", 0, 0.2502, 0], ["Tl", "4h", 0, 0.1234, 0.5], ["Tl", "4h", 0, 0.3673, 0.5], ["Np", "2a", 0, 0, 0], ["Np", "2b", 0, 0.5, 0], ["Br", "4i", 0.0546, 0, 0.3391], ["Br", "4i", 0.4338, 0, 0.6612], ["Br", "8j", 0.078, 0.23, 0.3908], ["Br", "8j", 0.1855, 0.1068, 0.131], ["Br", "8j", 0.1909, 0.3932, 0.1316]], "relaxed_in": "r²SCAN+rVV10", "before_relaxation": {"source": "a calculated one from the Alexandria database", "space_group": "P2/m", "cell": {"a": 7.113, "b": 9.59, "c": 7.635, "beta": 90.47}, "sites": [["K", "1a", 0, 0, 0], ["Tl", "2l", 0.5, 0.2349, 0.5], ["Np", "1b", 0, 0.5, 0], ["Br", "2m", 0.2746, 0, 0.3359], ["Br", "2n", 0.1917, 0.5, 0.304], ["Br", "4o", 0.2327, 0.2996, 0.8751]]}}, "values": {"formation_energy_eV_per_atom": -1.284, "energy_above_hull_meV_per_atom": 106, "cohesive_energy_eV_per_atom": 3.15, "band_gap_eV": 0.1, "gap_is_direct": false, "least_direct_gap_eV": 0.73, "density_g_per_cm3": 4.93, "volume_Å3_per_atom": 37.14, "magnetic_order": "ferromagnetic", "kind_of_order_is_decided_in_this_method": false, "net_moment_μB_per_formula_unit": 4.0, "formation_energy_with_spin_orbit_eV_per_atom": -1.256, "band_gap_with_spin_orbit_eV": 0.06, "dimensions_of_bonding": 3, "is_polar": false, "nearest_neighbours_Å": {"Np–Br": 2.74, "Tl–Br": 2.78, "K–Br": 3.17}, "neighbours": {"K": "6 Br (2 at 3.17, 2 at 3.27 and 2 at 3.30 Å) [KBr₆ octahedron, angles 71 to 108°]", "Tl1": "6 Br (2 at 2.78, 2 at 3.13 and 2 at 3.16 Å, the nearest two 90° apart)", "Tl2": "6 Br (2 at 3.20, 2 at 3.23 and 2 at 3.35 Å) [TlBr₆ octahedron, angles 75 to 104°]", "Np1 and Np2": "6 Br at 2.74 to 2.82 Å [NpBr₆ octahedron]", "Br1 and Br2": "1 Np at 2.74 to 2.82 Å and 2 Tl at 3.13 to 3.35 Å", "Br3": "2 Tl at 2.78 and 3.20 Å and 1 K at 3.17 Å", "Br4 and Br5": "1 Np at 2.74 to 2.79 Å, 1 Tl at 3.16 to 3.23 Å and 1 K at 3.27 to 3.30 Å"}, "lowest_mixture_of_other_formulas": [{"formula": "Tl2NpBr6", "space_group": "P2_1/c", "share_of_atoms": 0.562, "formation_energy_eV_per_atom": -1.379, "structure_is_from": "Alexandria"}, {"formula": "KTlBr4", "space_group": "Pnna", "share_of_atoms": 0.25, "formation_energy_eV_per_atom": -1.072, "structure_is_from": "the Materials Project"}, {"formula": "K2NpBr6", "space_group": "P2_1/c", "share_of_atoms": 0.188, "formation_energy_eV_per_atom": -1.847, "structure_is_from": "Alexandria"}], "energy_above_that_mixture_meV_per_atom": 106}, "notes_on_the_results": {"notes": ["DFT reaches this structure both by itself and after a learned potential has taken the relaxation's first steps. No distortion of lower symmetry was looked for, except any that an order of spins or orbitals brings, so the crystal may be unstable against one.", "The crystal's relaxation began in space group P2/m with 12 atoms in the primitive cell, and didn't keep that symmetry.", "Through its 6 Br, each Tl shares edges with 2 Tl, and corners with 4 Np. Through its 6 Br, each Np shares corners with 8 Tl. That count leaves out K.", "The magnetic order is undecided, since the lowest states are too close to rank with confidence.", "The band gap runs from the top of the valence bands at Γ in the majority spin to the bottom of the conduction bands at Γ in the other. The least direct gap within one spin lies at Γ. r²SCAN puts the filled 5f levels of neptunium too high and the empty ones too low, so the real gap may be much wider than r²SCAN's, as it was by 1.5 to 2 eV in our tests of three dioxides.", "A run with spin–orbit coupling can settle in several states, so it was started both afresh and from the saved density of a run without the coupling. The start from the density gives the values with the coupling, since it ended 81 meV per Np atom below the fresh start, which had no gap, or one under 0.05 eV. These starts can't rule out a still lower state. Each run that read the density was on the DFT code, and its time includes a repeat of the run that saved it."]}, "run_times": {"relaxation_and_ground_state": ["The learned potential PET-OMat, first guess at the structure, which DFT may not use (12 atoms): 12 s on 4 vCPUs (AMD EPYC).", "r²SCAN+rVV10 single point, 2 runs (12 atoms, 24 k-points, spin-polarised): 2.2 to 12 min each on 4 vCPUs (Intel Xeon).", "r²SCAN+rVV10 single point, 27 runs (light settings): from 30 s (12 atoms, 72 k-points) to 3.8 min (24 atoms, 32 k-points, spin-polarised) on 16 vCPUs (Intel Xeon), summing to 32 min.", "r²SCAN+rVV10 relaxation, with its SCF unconverged (12 atoms, 36 k-points, spin-polarised, 2 steps): 9.2 min on 16 vCPUs (Intel Xeon).", "r²SCAN+rVV10 relaxation, 15 runs (spin-polarised): from 1.7 min (12 atoms, 36 k-points, 3 steps) to 38 min (24 atoms, 48 k-points, 21 steps) on 16 vCPUs (Intel Xeon), summing to 3.5 h.", "r²SCAN+rVV10 single point with band energies, 3 runs (24 atoms, spin-polarised): from 4.5 min (32 k-points, bands at 18 k-points) to 7.2 min (5×5×5 k-mesh, bands at 5 k-points) on 16 vCPUs (Intel Xeon), summing to 19 min.", "r²SCAN+rVV10+SOC single point with band energies, 3 runs (24 atoms, 32 k-points): from 14 min to 35 min (both of those: bands at 18 k-points) on 16 vCPUs (Intel Xeon), summing to 79 min.", "Together these used 94 vCPU-hours."]}}